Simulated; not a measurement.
{"material": "amorphous WO₃", "defect": "N in place of O", "method": "These results are calculated by density functional theory, in the hybrid HSE06 unless a key names another functional. The film is modelled by 6 periodic cells, with no surface, which were chosen from 7 for a low energy and a wide gap. First the learned potential PET-MAD-S 1.6 quenched them from the melt at about 70 K/ps, with springs to keep hot anions from pairing. r²SCAN then aged each by keeping whichever of over 100 local disturbances lowered it, and r²SCAN+rVV10 relaxed it to zero stress. Plain r²SCAN then relaxed its atoms once more. Each site is a random O atom of a cell. The film only relaxes about the defect, and isn't melted or annealed with it, so an impurity that was there during growth may be bonded otherwise. Our plane-wave PAW DFT code relaxed each charge at fixed volume and spin, first in r²SCAN (500 eV) from distorted starts and from the neighbouring charges' structures, and then in HSE06 (450 eV) from the best of those, at Γ. Spin–orbit coupling and zero-point motion are left out. Charged cells have Kumagai and Oba's correction, and vertical levels that of Gake et al., both in our own code, with the film's dielectric constants from perturbation theory in r²SCAN, at Γ in one to three of its cells.", "known_error": "In our tests, mostly on vacancies, H and main-group guests in oxides and nitrides, a site's thermodynamic level in HSE06 moved by 0.05 eV in VASP at the same structures (root mean square), by 0.2 in a cell four times as large, and by 0.2 with 60% more starts, which moved a mean of six sites by 0.1. Most hardly moved, and a few by 1 eV or more. Those starts moved HSE06's vertical levels by 0.4 eV, and formation energies in both HSE06 and r²SCAN by 0.2, apart from two sites in Si₃N₄. Where we compared them, HSE06's gaps of such cells lay from about 1.5 eV under measured ones (SiO₂ and AlN) to about 1 over (Nb₂O₅), so whether a level near an edge is in a real film's gap isn't settled.", "check_against_measurements": "In HSE06, eleven vertical levels in amorphous oxides were 0.9 eV from measured absorption, photoemission and detrapping energies (root mean square), which misses our bar of 0.6, though an absorption also has the attraction that these leave out. The error in a change was 1.2 eV, against 2.1 for predicting none. HSE06's thermodynamic levels in two silicate glasses failed against redox potentials in melts: under 80% of pairs were in order, and changes were worse than predicting none. A melt compensates each charge and these cells don't, and the errors follow the defect's charge, by about 1 eV for each unit.", "definitions": "A level is the Fermi level at which two relaxed charges are equal in energy, whatever barrier lies between them. A vertical level keeps the atoms of its first charge, and has no attraction between electron and hole. Each method's edges are its own highest filled and lowest empty levels of the same cell with nothing added. They can be tail states, and they and the film's own traps can lie on the miscoordinated atoms that a fast quench leaves. U is the level at which a charge gains an electron less that at which it loses one. It is given only at sites where every carrier is on or beside the defect, so its mean needn't be the difference of the mean levels. A carrier counts as spread if under about half of it lies in a sphere of 15 atoms' volume. So small a cell can't hold a shallow, hydrogen-like state. A state with no unpaired electron is spin-restricted. Each method has its own state of each charge, which is the lowest that it found, except that one with a spread carrier has to be 0.7 eV lower to count, and one with a carrier trapped elsewhere 0.5 eV. Charges that weren't tried can be lower, as the film itself can trap further carriers. A bond is any contact within 0.45 Å of the covalent radii's sum that no third atom bridges at over 80°. Formation energies have the Fermi level at the method's own valence edge, and exchange atoms with N₂ molecules and O₂ molecules. They leave out what the glass itself gained, where undoing the defect shows a gain. An atom's spin or share is that in its Voronoi cell.", "charges_tried": ["+1", "0", "−1"], "site": "4 of 6", "place_angstrom": [5.76, 5.22, 2.84], "bonds_of_the_O_that_was_there_in_r2scan": "W at 1.83, W at 2.06 Å", "the_host_cells_atoms_by_number_of_bonds_in_r2scan": {"O": {"1": 19, "2": 57, "3": 5}, "W": {"4": 2, "5": 10, "6": 15}}, "structure_before_relaxing_made_from_the_r2scan_host": {"lattice_angstrom": [[11.431, 1.325, -2.055], [1.124, 13.928, 0.415], [-1.978, 0.511, 13.514]], "positions_angstrom": {"O1": [3.2, 6.25, 3.5], "O2": [7.05, 8.84, 0.23], "O3": [9.49, 2.51, 4.41], "O4": [0.54, 2.2, 6.27], "O5": [6.34, 2.39, -1.17], "O6": [10.69, 13.88, 4.27], "O7": [8.64, 14.05, 0.04], "O8": [5.62, 5.25, 11.25], "O9": [0.98, 9.41, 4.62], "O10": [8.27, 1.35, 2.01], "O11": [3.56, 6.27, 8.43], "O12": [8.55, 11.13, 5.32], "O13": [7.26, 13.14, 9.06], "O14": [10.4, 10.38, 7.37], "O15": [6.37, 2.67, 10.23], "O16": [5.33, 1.61, 7.97], "O17": [4.33, 9.61, 0.04], "O18": [4.48, 1.86, 2.09], "O19": [3.82, 9.11, 11.07], "O20": [3.67, 11.25, 3.36], "O21": [-1.03, 11.6, 11.12], "O22": [11.24, 13.14, 6.63], "O23": [1.69, 2.3, 2.77], "O24": [0.17, 7.89, 0.88], "O25": [0.58, 6.69, 4.61], "O26": [1.44, 10.35, 10.63], "O27": [2.45, 7.39, 6.14], "O28": [1.41, 13.64, 7.34], "O29": [6.01, 12.01, 4.44], "O30": [4.66, 12.46, 0.79], "O31": [6.53, 11.62, 7.15], "O32": [4.87, 10.56, 9.06], "O33": [4.22, 13.76, 3.25], "O34": [3.7, 3.9, 9.62], "O35": [6.01, 10.63, 2.2], "O36": [5.68, 4.47, 7.84], "O37": [2.9, 1.15, 5.2], "O38": [2.17, 9.23, 2.4], "O39": [11.5, 11.4, 4.9], "O40": [1.48, 4.35, 5.12], "O41": [3.83, 5.21, 6.0], "O42": [-1.5, 8.32, 5.34], "O43": [10.07, 16.51, 0.05], "O44": [10.23, 1.67, 7.07], "O45": [4.93, 12.65, 12.96], "O46": [3.14, -0.08, 7.71], "O47": [6.78, 2.59, 3.75], "O48": [1.82, 11.63, 5.4], "O49": [3.94, 4.29, 1.57], "O50": [3.28, 2.9, 7.21], "O51": [2.55, 8.77, 8.72], "O52": [7.66, 11.94, 13.48], "O53": [3.45, 11.89, 10.87], "O54": [3.1, 14.53, 11.92], "O55": [1.32, 12.4, 12.23], "O56": [5.68, 14.54, 10.8], "O57": [2.41, 15.31, 9.29], "O58": [2.36, 11.25, 8.11], "O59": [0.99, 11.76, 2.71], "O60": [1.59, 10.38, 0.25], "O61": [7.95, 1.19, 8.62], "O62": [6.45, 11.77, 10.97], "O63": [7.92, 1.33, 5.91], "O64": [0.25, 7.52, 7.42], "O65": [6.55, 3.11, 1.23], "O66": [6.94, -0.07, 11.0], "O67": [8.9, 12.85, 7.01], "O68": [6.73, 13.31, 2.24], "O69": [5.19, 7.74, 2.18], "O70": [1.44, 5.14, 7.63], "O71": [2.03, 8.49, -1.16], "O72": [3.29, 6.58, 13.56], "O73": [4.15, 3.15, 4.1], "O74": [2.82, 6.93, 0.98], "O75": [1.2, 6.7, 9.9], "O76": [-1.05, 4.84, 6.06], "O77": [6.34, 14.09, 6.29], "O78": [-0.59, 3.18, 8.2], "O79": [7.76, 10.2, 9.12], "O80": [8.13, 13.72, 4.56], "W81": [-0.1, 1.39, 7.91], "W82": [6.54, 11.37, 9.06], "W83": [9.46, 15.22, 4.28], "W84": [5.48, 3.41, 2.76], "W85": [1.13, 11.89, 7.05], "W86": [3.16, 12.92, 12.4], "W87": [1.75, 8.44, 0.72], "W88": [5.01, 3.72, 10.87], "W89": [3.12, 1.65, 3.37], "W90": [6.05, 0.86, 9.54], "W91": [7.59, 1.82, 0.3], "W92": [2.4, 5.95, 5.01], "W93": [10.13, 11.55, 6.18], "W94": [0.28, 10.89, 12.04], "W95": [0.15, 8.14, 5.63], "W96": [5.65, 9.17, 1.14], "W97": [1.84, 7.11, 8.4], "W98": [6.77, 12.91, 12.43], "W99": [3.19, 10.18, 9.94], "W100": [3.9, 1.12, 6.79], "W101": [1.99, 10.71, 3.57], "W102": [5.31, 12.41, 2.5], "W103": [9.91, 14.45, 7.63], "W104": [0.3, 4.03, 6.68], "W105": [4.0, 4.58, 7.75], "W106": [4.41, 6.02, 1.5], "W107": [7.2, 12.54, 5.62], "N108": [5.76, 5.22, 2.84]}}, "gap_in_hse06_ev": 3.85, "gap_in_r2scan_ev": 2.79, "levels": [{"charges": "+1/0", "above_valence_edge_in_hse06_ev": 2.99, "below_conduction_edge_in_hse06_ev": 0.87, "above_valence_edge_in_r2scan_ev": 2.08}, {"charges": "0/−1", "above_valence_edge_in_hse06_ev": 1.84, "below_conduction_edge_in_hse06_ev": 2.01, "above_valence_edge_in_r2scan_ev": 1.06}, {"charges": "+1/−1", "above_valence_edge_in_hse06_ev": 2.41, "below_conduction_edge_in_hse06_ev": 1.44, "above_valence_edge_in_r2scan_ev": 1.57}], "vertical_levels": [{"from_charge": "0", "to_charge": "+1", "above_valence_edge_in_hse06_ev": 0.41, "below_conduction_edge_in_hse06_ev": 3.44}, {"from_charge": "0", "to_charge": "−1", "above_valence_edge_in_hse06_ev": 3.78, "below_conduction_edge_in_hse06_ev": 0.08}, {"from_charge": "−1", "to_charge": "0", "above_valence_edge_in_hse06_ev": 0.3, "below_conduction_edge_in_hse06_ev": 3.56}], "u_by_charge_in_hse06_ev": {"0": -1.14}, "gained_by_the_glass_itself_in_hse06_ev": 0.05, "states_in_hse06": [{"charge": "+1", "unpaired_electrons": 0, "carriers": "on or beside the defect", "lowest_of_the_charges_tried_at_fermi_levels": "below 2.41 eV", "formation_energy_in_hse06_ev": 1.88, "formation_energy_in_r2scan_ev": 2.77, "correction_included_in_hse06_ev": 0.07, "bonds_of_the_added_N": "O at 1.50, W at 1.89, W at 2.08 Å", "new_bonds_between_anions": ["O49–N108 at 1.50 Å"], "unpaired_electrons_tried_in_either_method": [0, 2], "starts": {"HSE06": 2, "r²SCAN": 16}, "largest_force_ev_per_angstrom": 0.038, "relaxed_positions_of_atoms_that_moved_over_0.15_angstrom": {"O1": [2.89, 6.56, 3.55], "O2": [7.93, 8.37, 1.26], "O5": [6.42, 2.59, -1.2], "O6": [10.78, 13.89, 4.13], "O8": [5.75, 5.33, 11.09], "O9": [0.8, 9.48, 4.54], "O11": [3.3, 6.11, 8.3], "O12": [8.66, 11.04, 5.6], "O14": [10.55, 10.73, 7.8], "O17": [5.89, 9.7, -0.1], "O18": [4.29, 1.66, 2.16], "O19": [3.87, 8.74, 10.87], "O20": [3.67, 10.85, 3.44], "O21": [-0.6, 11.93, 10.99], "O22": [11.26, 13.23, 6.5], "O23": [1.55, 1.9, 2.97], "O24": [-0.24, 7.72, 0.77], "O25": [0.27, 6.79, 4.74], "O26": [1.49, 10.09, 10.43], "O27": [2.22, 7.46, 6.16], "O29": [6.07, 11.86, 4.64], "O30": [4.74, 11.88, 1.02], "O31": [6.64, 11.62, 7.3], "O33": [4.22, 13.41, 3.34], "O34": [3.89, 3.9, 9.47], "O35": [6.27, 10.3, 2.61], "O36": [5.65, 4.62, 7.5], "O37": [2.76, 0.76, 5.33], "O38": [1.71, 9.41, 2.14], "O40": [1.21, 4.43, 4.89], "O41": [3.55, 5.19, 5.87], "O42": [-1.69, 8.56, 5.38], "O43": [10.02, 16.67, 0.25], "O44": [10.3, 1.81, 7.05], "O46": [3.26, -0.08, 7.85], "O49": [3.67, 4.41, 2.18], "O51": [2.53, 8.64, 8.59], "O52": [7.67, 12.12, 13.52], "O53": [3.44, 11.45, 10.98], "O54": [2.5, 13.74, 12.14], "O55": [1.45, 11.24, 12.7], "O57": [2.46, 15.47, 9.17], "O59": [1.19, 12.02, 2.78], "O60": [0.83, 10.0, -0.37], "O63": [8.07, 1.26, 5.83], "O64": [0.02, 7.7, 7.48], "O65": [6.3, 2.99, 1.3], "O67": [9.01, 12.89, 7.12], "O68": [6.71, 13.03, 2.33], "O69": [5.17, 7.59, 1.89], "O70": [1.02, 5.3, 7.33], "O71": [2.17, 8.2, -1.12], "O72": [2.66, 6.25, 13.48], "O73": [4.08, 2.63, 4.31], "O74": [2.46, 7.01, 1.06], "O75": [1.03, 6.68, 9.81], "O76": [-1.42, 4.54, 5.76], "O78": [-0.66, 3.2, 8.03], "O79": [7.85, 10.25, 9.29], "O80": [8.22, 13.56, 4.62], "W84": [5.33, 3.06, 2.92], "W86": [3.19, 12.28, 12.61], "W87": [1.24, 8.48, 0.61], "W88": [5.12, 3.8, 10.8], "W89": [2.99, 1.25, 3.5], "W92": [2.12, 6.06, 5.0], "W93": [10.21, 11.6, 6.36], "W94": [0.23, 10.44, 11.7], "W95": [-0.05, 8.32, 5.66], "W96": [6.35, 8.95, 1.4], "W97": [1.62, 7.05, 8.28], "W98": [6.79, 13.06, 12.45], "W99": [3.31, 9.91, 9.81], "W102": [5.39, 12.06, 2.7], "W103": [10.05, 14.55, 7.7], "W104": [0.05, 4.03, 6.39], "W105": [3.98, 4.55, 7.58], "W106": [4.02, 6.17, 1.46], "W107": [7.28, 12.5, 5.74], "N108": [4.92, 4.9, 2.84]}}, {"charge": "0", "unpaired_electrons": 1, "carriers": "on or beside the defect", "formation_energy_in_hse06_ev": 4.86, "formation_energy_in_r2scan_ev": 4.85, "bonds_of_the_added_N": "W at 1.86, W at 2.07 Å", "atoms_with_most_spin": [{"atom": "N108", "spin": 0.71}, {"atom": "O49", "spin": 0.26, "from_the_added_atom_angstrom": 2.2, "bonds": "W at 1.83, W at 2.15 Å"}], "unpaired_electrons_tried_in_either_method": [1], "starts": {"HSE06": 2, "r²SCAN": 12}, "largest_force_ev_per_angstrom": 0.033, "relaxed_positions_of_atoms_that_moved_over_0.15_angstrom": {"O1": [3.0, 6.44, 3.56], "O2": [7.92, 8.56, 1.17], "O5": [6.41, 2.53, -1.21], "O8": [5.75, 5.32, 11.14], "O11": [3.34, 6.17, 8.33], "O12": [8.59, 11.08, 5.52], "O14": [10.5, 10.58, 7.59], "O17": [5.71, 9.77, -0.04], "O18": [4.27, 1.8, 2.08], "O19": [3.77, 8.82, 10.93], "O20": [3.7, 10.96, 3.46], "O21": [-0.74, 11.87, 11.03], "O23": [1.55, 2.04, 2.9], "O24": [0.07, 7.53, 0.75], "O25": [0.36, 6.76, 4.68], "O26": [1.43, 10.21, 10.52], "O27": [2.26, 7.44, 6.15], "O29": [6.02, 11.95, 4.67], "O30": [4.78, 12.05, 1.04], "O31": [6.59, 11.63, 7.3], "O33": [4.23, 13.54, 3.35], "O34": [3.85, 3.92, 9.52], "O35": [6.28, 10.45, 2.61], "O36": [5.67, 4.62, 7.61], "O37": [2.84, 0.92, 5.27], "O38": [1.91, 9.3, 2.22], "O40": [1.29, 4.39, 4.94], "O41": [3.63, 5.21, 5.92], "O42": [-1.63, 8.5, 5.33], "O43": [10.03, 16.69, 0.23], "O45": [5.07, 12.69, 12.99], "O49": [3.8, 4.34, 1.86], "O52": [7.83, 12.12, 13.5], "O53": [3.45, 11.55, 11.01], "O54": [2.78, 13.93, 12.17], "O55": [1.45, 11.57, 12.72], "O57": [2.41, 15.45, 9.21], "O59": [1.18, 11.92, 2.71], "O60": [1.03, 10.02, -0.14], "O64": [0.05, 7.64, 7.42], "O65": [6.38, 3.01, 1.27], "O68": [6.73, 13.18, 2.39], "O69": [5.3, 7.68, 2.05], "O70": [1.1, 5.26, 7.39], "O71": [2.32, 8.29, -1.1], "O72": [3.17, 6.35, 13.57], "O73": [4.07, 2.85, 4.22], "O75": [1.02, 6.66, 9.8], "O76": [-1.34, 4.61, 5.8], "O78": [-0.67, 3.19, 8.05], "W84": [5.36, 3.25, 2.86], "W86": [3.3, 12.4, 12.65], "W87": [1.54, 8.32, 0.67], "W89": [3.03, 1.43, 3.41], "W92": [2.2, 6.02, 5.01], "W94": [0.22, 10.63, 11.91], "W95": [0.0, 8.27, 5.62], "W96": [6.33, 9.06, 1.43], "W97": [1.65, 7.07, 8.3], "W98": [6.9, 13.05, 12.47], "W99": [3.19, 9.99, 9.88], "W102": [5.4, 12.2, 2.72], "W104": [0.1, 4.02, 6.45], "W107": [7.25, 12.54, 5.77], "N108": [5.51, 5.11, 2.97]}}, {"charge": "−1", "unpaired_electrons": 0, "lowest_of_the_charges_tried_at_fermi_levels": "above 2.41 eV", "formation_energy_in_hse06_ev": 6.71, "formation_energy_in_r2scan_ev": 5.91, "correction_included_in_hse06_ev": 0.01, "bonds_of_the_added_N": "W at 1.78, W at 1.96 Å", "unpaired_electrons_tried_in_either_method": [0, 2], "starts": {"HSE06": 2, "r²SCAN": 10}, "largest_force_ev_per_angstrom": 0.028, "relaxed_positions_of_atoms_that_moved_over_0.15_angstrom": {"O2": [7.72, 8.8, 0.84], "O8": [5.82, 5.24, 11.25], "O17": [5.26, 9.91, -0.06], "O19": [3.73, 8.97, 10.93], "O24": [0.33, 7.54, 0.84], "O30": [4.72, 12.3, 0.96], "O34": [3.84, 3.96, 9.64], "O35": [6.26, 10.68, 2.46], "O36": [5.73, 4.61, 7.79], "O37": [3.03, 1.24, 5.15], "O49": [4.13, 4.35, 1.44], "O52": [7.81, 11.99, 13.44], "O53": [3.42, 11.72, 10.94], "O54": [3.03, 14.18, 12.11], "O55": [1.34, 12.08, 12.45], "O60": [1.39, 10.16, 0.16], "O69": [5.28, 7.92, 2.17], "O70": [1.28, 5.16, 7.57], "O71": [2.33, 8.4, -1.09], "O72": [3.67, 6.67, 13.66], "O74": [3.06, 6.96, 1.04], "O76": [-1.14, 4.73, 5.93], "W84": [5.51, 3.54, 2.68], "W86": [3.26, 12.59, 12.58], "W87": [1.83, 8.29, 0.75], "W96": [6.16, 9.27, 1.32], "W102": [5.36, 12.42, 2.65], "W106": [4.74, 6.08, 1.56], "N108": [5.92, 5.27, 2.89]}}]}